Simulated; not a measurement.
{"formula": "Hf2BBi", "space_group": "P6_3/mmc", "property": "relaxed structure and formation energy", "method": {"name": "r²SCAN", "program": "dft", "known_error": "On compounds other than oxides and halides in our tests, it missed measured formation enthalpies by 0.06 eV per atom and volumes by 1.6% on average. Its competing phases and elements may have used any of our builds. Put on one zero, their energies agreed within 0.13 meV per atom in nine of ten, but about one magnetic run in fifty ended in another state."}, "notes": ["A learned potential took the relaxation's first steps, and DFT finished it. No distortion of lower symmetry was looked for, except any that an order of spins or orbitals brings, so the crystal may be unstable against one.", "The values with spin–orbit coupling rest on a further run, with no atom moved. All the others leave it out.", "The hull is built from a list of measured and predicted phases of these elements, in the same method. Most of those were relaxed by a learned potential and then loosely by DFT, which in a few left the potential's cell as it was.", "In our tests the cohesive energies of 22 transition metals missed by 0.4 eV per atom on average, and a compound carries its elements' errors in proportion.", "Without spin–orbit coupling, which lowers free atoms of Tl, Pb, Bi and Po, the cohesive energy is too high.", "The states at the Fermi level are averaged over about 0.1 eV.", "Our list of phases has no other structure of this formula, so none was compared."], "values": {"formation_energy_eV_per_atom": -0.564, "energy_above_hull_meV_per_atom": 0, "cohesive_energy_eV_per_atom": 5.86, "band_gap_eV": 0.0, "states_at_fermi_level_per_eV_per_atom": 0.47, "unenhanced_sommerfeld_coefficient_mJ_per_K2_per_mol_of_atoms": 1.11, "density_g_per_cm3": 12.47, "volume_Å3_per_atom": 19.21, "magnetic_order": "none", "formation_energy_with_spin_orbit_eV_per_atom": -0.556, "band_gap_with_spin_orbit_eV": 0.0, "states_at_fermi_level_with_spin_orbit_per_eV_per_atom": 0.47, "dimensions_of_bonding": 3, "is_polar": false, "nearest_neighbours_Å": {"Hf–B": 2.37, "Hf–Bi": 3.11}, "neighbours": {"Hf": "3 B at 2.37 Å, 3 Bi at 3.11 Å and 9 Hf (3 at 3.18 and 6 at 3.52 Å)", "B": "6 Hf at 2.37 Å [BHf₆ octahedron, angles 84 to 96°]", "Bi": "6 Hf at 3.11 Å and 6 Bi at 3.52 Å [anticuboctahedron]"}, "lowest_mixture_of_other_formulas": [{"formula": "HfB2", "space_group": "P6/mmm", "share_of_atoms": 0.375, "formation_energy_eV_per_atom": -1.07, "structure_is_from": "the Materials Project"}, {"formula": "Hf2Bi", "space_group": "C2/m", "share_of_atoms": 0.375, "formation_energy_eV_per_atom": -0.212, "structure_is_from": "the Materials Project"}, {"formula": "HfBi", "space_group": "Cmcm", "share_of_atoms": 0.25, "formation_energy_eV_per_atom": -0.25, "structure_is_from": "the Materials Project"}], "energy_above_that_mixture_meV_per_atom": -21}, "structure": {"cell": {"a": 3.522, "c": 14.299}, "sites": [["Hf", "4f", "1/3", "2/3", 0.5855], ["B", "2a", 0, 0, 0], ["Bi", "2c", "1/3", "2/3", 0.25]], "relaxed_in": "r²SCAN", "before_relaxation": {"source": "a calculated one from the Open Quantum Materials Database", "space_group": "P6_3/mmc", "cell": {"a": 3.518, "c": 14.465}, "sites": [["Hf", "4f", "1/3", "2/3", 0.5847], ["B", "2a", 0, 0, 0], ["Bi", "2c", "1/3", "2/3", 0.25]]}}, "notes_on_the_results": {"notes": ["The formation energy is relative to hcp Hf, α-rhombohedral B and rhombohedral Bi.", "The relaxed crystal is itself among the listed phases, one from OQMD.", "No lower state came from starting with parallel spins."]}, "run_times": {"relaxation_and_ground_state": ["The learned potential PET-MAD, first guess at the structure, which DFT may not use (8 atoms): 21 s on 4 vCPUs (AMD EPYC).", "r²SCAN single point, 5 runs (8 atoms): from 7 s (300 k-points, light settings) to 18 s (784 k-points) on 4 vCPUs (AMD EPYC), summing to 63 s.", "r²SCAN relaxation (8 atoms, 363 k-points, 5 steps): 19 s on 4 vCPUs (AMD EPYC).", "r²SCAN single point with band energies (8 atoms, 363 k-points, bands at 144 k-points): 26 s on 4 vCPUs (AMD EPYC).", "r²SCAN single point with density of states (8 atoms, 128 k-points, 1,024-point k-mesh for the density of states): 18 s on 4 vCPUs (AMD EPYC).", "r²SCAN+SOC single point with density of states (8 atoms, 128 k-points, 1,024-point k-mesh for the density of states): 14 s on 16 vCPUs (AMD EPYC).", "Together these used 14 vCPU-minutes."]}}